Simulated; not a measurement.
{"formula": "Ba2(NO3)(OH)3", "space_group": "P-62m", "property": "dielectric response", "method": {"name": "r²SCAN perturbation theory, at 0 K", "program": "dft"}, "notes": ["Harmonic stretches of bonds to H lie several per cent above the real ones.", "Any group that turns in the real crystal, and would add to the static permittivity, is held here in one orientation.", "The indices and the reflectance, at normal incidence, hold well below the gap and above the vibrations, and the polarisability is by Clausius and Mossotti's relation. A single permittivity is a mean over directions, and the single index and the reflectance follow from the mean electronic permittivity. The principal indices are listed lowest first, and the birefringence is their spread.", "Tensors have x along a and y in the plane of a and b, and a Born tensor is that of the atom at its site's listed position, with a row for each direction of the field. An element's sites are numbered in the structure's order.", "The listed frequencies are harmonic, at Γ and transverse, with each degenerate set given once. Stability away from Γ wasn't calculated.", "The static permittivity is for a cell that keeps its shape, so it leaves out any part from a piezoelectric strain.", "The remaining notes are on the crystal's structure and ground state.", "The gap in r²SCAN is typically 20 to 30% too narrow, by our tests."], "caution": "Some of these results are doubtful; see the notes after them.", "values": {"static_permittivity": 8.75, "electronic_permittivity": 2.75, "ionic_permittivity": 6.0, "refractive_index": 1.66, "principal_refractive_indices": [1.626, 1.673, 1.673], "birefringence": 0.048, "reflectance_below_the_gap": 0.061, "electronic_polarisability_Å3_per_formula_unit": 14.0, "static_permittivity_tensor": [[7.86, 0, 0], [0, 7.86, 0], [0, 0, 10.5]], "electronic_permittivity_tensor": [[2.8, 0, 0], [0, 2.8, 0], [0, 0, 2.64]], "born_charges_e": [{"site": "Ba", "mean": 2.62, "tensor": [[2.57, 0.15, 0], [-0.15, 2.57, 0], [0, 0, 2.73]]}, {"site": "N", "mean": 2.0, "tensor": [[2.91, 0, 0], [0, 2.91, 0], [0, 0, 0.17]]}, {"site": "H", "mean": 0.24, "tensor": [[0.11, 0, 0], [0, 0.24, 0], [0, 0, 0.37]]}, {"site": "O1", "mean": -1.14, "tensor": [[-2.2, 0, 0], [0, -0.82, 0], [0, 0, -0.4]]}, {"site": "O2", "mean": -1.52, "tensor": [[-0.87, 0, 0], [0, -1.84, 0], [0, 0, -1.85]]}], "infrared_active_frequencies_cm-1": [81, 105, 128, 210, 219, 238, 553, 599, 727, 814, 1398, 3772], "permittivity_that_each_adds": [1.21, 1.3, 0.36, 1.22, 1.29, 0.25, 0.2, 0.05, 0.0, 0.0, 0.12, 0.0], "other_optical_frequencies_cm-1": [25, 76, 145, 189, 212, 325, 555, 561, 1086, 3775], "highest_polar_longitudinal_frequency_cm-1": 3773}, "measured": ["Measured: size of the birefringence 0.08 (at 589.6 nm, retardation in a polarizing microscope)."], "structure": {"cell": {"a": 6.94, "c": 3.809}, "sites": [["Ba", "2c", "1/3", "2/3", 0], ["N", "1a", 0, 0, 0], ["H", "3g", 0.3092, 0, 0.5], ["O", "3f", 0.8194, 0, 0], ["O", "3g", 0.4484, 0, 0.5]], "relaxed_in": "r²SCAN", "starting_structure": "a measured one from the Crystallography Open Database"}, "ground_state": {"method": "r²SCAN", "program": "dft", "energy_above_hull_meV_per_atom": 0, "magnetic_order": "none"}, "notes_on_the_results": {"notes": ["Of the 6.00 that the ions add to the mean permittivity, 1.30 comes from the vibration at 105 cm⁻¹ (kinetic energy 53% Ba and 37% O), 1.29 from that at 219 cm⁻¹ (88% O) and 1.22 from that at 210 cm⁻¹ (85% O and 12% Ba). The lowest vibration that adds 0.1 or more is at 81 cm⁻¹ (65% O, 18% N and 17% Ba), and adds 1.21. The polar vibrations' mean frequency, weighted by what each adds and taken over inverse squares, is 125 cm⁻¹.", "The lowest optical vibration's kinetic energy is 99% O, and the highest one's 94% H.", "The lowest vibration at Γ, at 25 cm⁻¹, is too near zero to tell whether the crystal would distort."], "on_the_method": {"known_error": "In our tests against measurements, in r²SCAN, electronic permittivities of main-group and closed-shell compounds were typically 4% too high (65 crystals), and static ones under 20 were 4% off (85, mostly measured at room temperature), but no tested crystal was molecular or hydrogen-bonded."}}, "run_times": {"this_property": ["r²SCAN DFPT Γ-point phonons, permittivity and Born charges with their ground state (12 atoms, 96 k-points, further k-points of its own for the field's response): 19 s on 16 vCPUs (AMD EPYC)."]}}